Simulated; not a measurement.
{"material": "amorphous Si₀.₉Sr₀.₁O₁.₉ on GaN", "family": "amorphous insulators on GaN and silicon carbide", "design": {"channel": "GaN", "host": "Si", "guest": "Sr", "share": 0.1, "nitrogen": 0}, "what": "one periodic stack of amorphous Si₀.₉Sr₀.₁O₁.₉ and GaN(0001), with two interfaces", "formula": "Ga120Sr4H18N120O87Si37", "method": "Quenched from the melt with the learned potential PET-MAD, and partly relaxed in r²SCAN with the channel's inner planes held. The barriers use this stack's line-up, HSE06 edges for the channel, and dielectric-dependent PBE0 edges for the vibrating glass. The channel is two mirrored halves, whose backs are capped with hydrogen and face each other across a gap.", "check_against_measurements": {"summary": "Barriers for holes were compared with 18 photoemission values from three groups, mostly of simple oxides on GaN. A change of insulator within one group's values was 0.63 eV off, against 1.03 eV for predicting no change, but among the metal oxides alone it was hardly better than predicting no change. Barriers for electrons failed the same check (1.6 eV off, no better than no change), and oxynitrides, the interface's own dipole and the other properties are unchecked.", "properties": {"barrier for holes": {"bar": "missed, with an error in a change of 0.63 eV, where 0.5 was allowed and predicting no change gives 1.03", "least_change_taken_as_resolved": "0.65 eV"}}, "failed": {"barrier for electrons": "an error in a change of 1.63 eV, against a bar of 0.50 and 1.60 for predicting no change"}}, "known_limit": "Against 12 measured cases on GaN and SiC, ten of this method's conduction edges were within about 0.8 eV, as often high as low. MgO's was about 3 eV too low, and that of an oxide of Al and Ti 1.5 eV too high. So a change in the barrier for electrons between insulators was no better than predicting none.", "caveats": ["By our own rule, a cell is partly crystallised if its cations' strongest Bragg peak is over half a perfect crystal's. Glassy ones have 0.15 to 0.4 of it, and some lie between.", "The hybrid's gaps of these glasses can miss those of real films by about 2 eV either way. Silica's is 9.9 eV against a measured 8.9 (Afanas'ev and Stesmans, 2000), and MgO's barriers on GaN are 2.3 eV for holes and 0.1 for electrons, against a measured 1.2 and 2.8 (Supardan and colleagues, 2019)."], "against_photoemission": "This very pair wasn't compared. In the check's SiO₂ on GaN, the barrier for holes is within 0.1 eV of the median of 2 series of measurements (whose values span 1.2 eV). This design may miss by another amount.", "quench_ps": 13.8, "partly_crystallised": false, "strongest_bragg_peak_of_the_cations": 0.208, "barriers_ev": {"electrons": 4.755, "holes": 0.612}, "r2scan_gap_at_one_k_point_ev": 0.099, "largest_force_left_ev_angstrom": 0.092, "structure_from_learned_potential": {"lattice_angstrom": [[9.567, 5.524, 0.0], [-9.567, 5.524, 0.0], [0.0, 0.0, 48.44]], "sites_fractional": [["Ga", 0.0056, 0.4963, 0.5828], ["Ga", 0.1705, 0.8324, 0.5767], ["Ga", 0.003, 0.9974, 0.5766], ["Ga", 0.1784, 0.3368, 0.5812], ["Ga", 0.34, 0.6685, 0.5812], ["Ga", 0.3366, 0.1678, 0.5821], ["Ga", 0.5076, 0.5018, 0.5794], ["Ga", 0.6673, 0.8333, 0.5783], ["Ga", 0.5004, 0.9964, 0.582], ["Ga", 0.6639, 0.3284, 0.5795], ["Ga", 0.8344, 0.6654, 0.5777], ["Ga", 0.8427, 0.1667, 0.578], ["N", 0.1682, 0.6613, 0.567], ["N", 0.3378, 0.0032, 0.5667], ["N", 0.1687, 0.1658, 0.5666], ["N", 0.3411, 0.5034, 0.5667], ["N", 0.5025, 0.8343, 0.5657], ["N", 0.5, 0.3318, 0.5658], ["N", 0.672, 0.6697, 0.5651], ["N", 0.8378, 0.0008, 0.5657], ["N", 0.6722, 0.1625, 0.5675], ["N", 0.8368, 0.4971, 0.5682], ["N", 0.9996, 0.8308, 0.5645], ["N", 0.008, 0.3335, 0.5671], ["Ga", 0.167, 0.6648, 0.5263], ["Ga", 0.335, 0.0019, 0.5263], ["Ga", 0.1681, 0.1676, 0.5261], ["Ga", 0.3347, 0.5011, 0.5263], ["Ga", 0.4995, 0.8335, 0.5259], ["Ga", 0.4992, 0.3328, 0.5259], ["Ga", 0.6668, 0.6669, 0.5252], ["Ga", 0.8335, 0.0, 0.5251], ["Ga", 0.6665, 0.1651, 0.5263], ["Ga", 0.8342, 0.499, 0.5264], ["Ga", 0.9997, 0.8329, 0.5246], ["Ga", 0.0019, 0.3341, 0.5262], ["N", 0.0, 0.5, 0.5124], ["N", 0.1667, 0.8333, 0.5124], ["N", 0.0, 0.0, 0.5124], ["N", 0.1667, 0.3333, 0.5124], ["N", 0.3333, 0.6667, 0.5124], ["N", 0.3333, 0.1667, 0.5124], ["N", 0.5, 0.5, 0.5124], ["N", 0.6667, 0.8333, 0.5124], ["N", 0.5, 0.0, 0.5124], ["N", 0.6667, 0.3333, 0.5124], ["N", 0.8333, 0.6667, 0.5124], ["N", 0.8333, 0.1667, 0.5124], ["Ga", 0.0, 0.5, 0.472], ["Ga", 0.1667, 0.8333, 0.472], ["Ga", 0.0, 0.0, 0.472], ["Ga", 0.1667, 0.3333, 0.472], ["Ga", 0.3333, 0.6667, 0.472], ["Ga", 0.3333, 0.1667, 0.472], ["Ga", 0.5, 0.5, 0.472], ["Ga", 0.6667, 0.8333, 0.472], ["Ga", 0.5, 0.0, 0.472], ["Ga", 0.6667, 0.3333, 0.472], ["Ga", 0.8333, 0.6667, 0.472], ["Ga", 0.8333, 0.1667, 0.472], ["N", 0.1667, 0.6667, 0.4588], ["N", 0.3333, 1.0, 0.4588], ["N", 0.1667, 0.1667, 0.4588], ["N", 0.3333, 0.5, 0.4588], ["N", 0.5, 0.8333, 0.4588], ["N", 0.5, 0.3333, 0.4588], ["N", 0.6667, 0.6667, 0.4588], ["N", 0.8333, 1.0, 0.4588], ["N", 0.6667, 0.1667, 0.4588], ["N", 0.8333, 0.5, 0.4588], ["N", 0.0, 0.8333, 0.4588], ["N", 1.0, 0.3333, 0.4588], ["Ga", 0.1667, 0.6667, 0.4184], ["Ga", 0.3333, 1.0, 0.4184], ["Ga", 0.1667, 0.1667, 0.4184], ["Ga", 0.3333, 0.5, 0.4184], ["Ga", 0.5, 0.8333, 0.4184], ["Ga", 0.5, 0.3333, 0.4184], ["Ga", 0.6667, 0.6667, 0.4184], ["Ga", 0.8333, 1.0, 0.4184], ["Ga", 0.6667, 0.1667, 0.4184], ["Ga", 0.8333, 0.5, 0.4184], ["Ga", 0.0, 0.8333, 0.4184], ["Ga", 1.0, 0.3333, 0.4184], ["N", 0.0, 0.5, 0.4052], ["N", 0.1667, 0.8333, 0.4052], ["N", 0.0, 0.0, 0.4052], ["N", 0.1667, 0.3333, 0.4052], ["N", 0.3333, 0.6667, 0.4052], ["N", 0.3333, 0.1667, 0.4052], ["N", 0.5, 0.5, 0.4052], ["N", 0.6667, 0.8333, 0.4052], ["N", 0.5, 0.0, 0.4052], ["N", 0.6667, 0.3333, 0.4052], ["N", 0.8333, 0.6667, 0.4052], ["N", 0.8333, 0.1667, 0.4052], ["Ga", 0.0, 0.5, 0.3648], ["Ga", 0.1667, 0.8333, 0.3648], ["Ga", 0.0, 0.0, 0.3648], ["Ga", 0.1667, 0.3333, 0.3648], ["Ga", 0.3333, 0.6667, 0.3648], ["Ga", 0.3333, 0.1667, 0.3648], ["Ga", 0.5, 0.5, 0.3648], ["Ga", 0.6667, 0.8333, 0.3648], ["Ga", 0.5, 0.0, 0.3648], ["Ga", 0.6667, 0.3333, 0.3648], ["Ga", 0.8333, 0.6667, 0.3648], ["Ga", 0.8333, 0.1667, 0.3648], ["N", 0.1667, 0.6667, 0.3515], ["N", 0.3333, 1.0, 0.3515], ["N", 0.1667, 0.1667, 0.3515], ["N", 0.3333, 0.5, 0.3515], ["N", 0.5, 0.8333, 0.3515], ["N", 0.5, 0.3333, 0.3515], ["N", 0.6667, 0.6667, 0.3515], ["N", 0.8333, 1.0, 0.3515], ["N", 0.6667, 0.1667, 0.3515], ["N", 0.8333, 0.5, 0.3515], ["N", 0.0, 0.8333, 0.3515], ["N", 1.0, 0.3333, 0.3515], ["H", 0.3333, 1.0, 0.3305], ["H", 0.1667, 0.1667, 0.3305], ["H", 0.3333, 0.5, 0.3305], ["H", 0.5, 0.8333, 0.3305], ["H", 0.6667, 0.6667, 0.3305], ["H", 0.6667, 0.1667, 0.3305], ["H", 0.8333, 0.5, 0.3305], ["H", 0.0, 0.8333, 0.3305], ["H", 1.0, 0.3333, 0.3305], ["Ga", 1.0, 0.5021, 0.9986], ["Ga", 0.1704, 0.8452, 0.9989], ["Ga", 0.0002, 0.9981, 0.9995], ["Ga", 0.1683, 0.332, 0.0004], ["Ga", 0.3337, 0.669, 0.0049], ["Ga", 0.3344, 0.1734, 0.003], ["Ga", 0.5052, 0.5042, 0.0036], ["Ga", 0.6651, 0.836, 0.9963], ["Ga", 0.4951, 0.0043, 0.9976], ["Ga", 0.6666, 0.3368, 0.0004], ["Ga", 0.8294, 0.6663, 0.0033], ["Ga", 0.8335, 0.1674, 0.0056], ["N", 0.1677, 0.6741, 0.0114], ["N", 0.3328, 0.0025, 0.0142], ["N", 0.1618, 0.1643, 0.0143], ["N", 0.3337, 0.5027, 0.0137], ["N", 0.4996, 0.839, 0.0116], ["N", 0.5031, 0.3374, 0.0156], ["N", 0.6635, 0.6767, 0.015], ["N", 0.8321, 0.9993, 0.0122], ["N", 0.6653, 0.1668, 0.0121], ["N", 0.8369, 0.4999, 0.014], ["N", 0.0015, 0.8321, 0.0133], ["N", 0.0017, 0.3351, 0.0127], ["Ga", 0.1656, 0.6681, 0.0535], ["Ga", 0.3331, 0.9996, 0.0539], ["Ga", 0.1656, 0.1657, 0.054], ["Ga", 0.3335, 0.4996, 0.0546], ["Ga", 0.5021, 0.8356, 0.0532], ["Ga", 0.5006, 0.3335, 0.0549], ["Ga", 0.6662, 0.6687, 0.0544], ["Ga", 0.8331, 0.9978, 0.0536], ["Ga", 0.6648, 0.1666, 0.0538], ["Ga", 0.8339, 0.4996, 0.0539], ["Ga", 0.001, 0.8335, 0.0537], ["Ga", 0.0015, 0.3348, 0.054], ["N", 0.0, 0.5, 0.0668], ["N", 0.1667, 0.8333, 0.0668], ["N", 0.0, 0.0, 0.0668], ["N", 0.1667, 0.3333, 0.0668], ["N", 0.3333, 0.6667, 0.0668], ["N", 0.3333, 0.1667, 0.0668], ["N", 0.5, 0.5, 0.0668], ["N", 0.6667, 0.8333, 0.0668], ["N", 0.5, 0.0, 0.0668], ["N", 0.6667, 0.3333, 0.0668], ["N", 0.8333, 0.6667, 0.0668], ["N", 0.8333, 0.1667, 0.0668], ["Ga", 0.0, 0.5, 0.1072], ["Ga", 0.1667, 0.8333, 0.1072], ["Ga", 0.0, 0.0, 0.1072], ["Ga", 0.1667, 0.3333, 0.1072], ["Ga", 0.3333, 0.6667, 0.1072], ["Ga", 0.3333, 0.1667, 0.1072], ["Ga", 0.5, 0.5, 0.1072], ["Ga", 0.6667, 0.8333, 0.1072], ["Ga", 0.5, 0.0, 0.1072], ["Ga", 0.6667, 0.3333, 0.1072], ["Ga", 0.8333, 0.6667, 0.1072], ["Ga", 0.8333, 0.1667, 0.1072], ["N", 0.1667, 0.6667, 0.1204], ["N", 0.3333, 1.0, 0.1204], ["N", 0.1667, 0.1667, 0.1204], ["N", 0.3333, 0.5, 0.1204], ["N", 0.5, 0.8333, 0.1204], ["N", 0.5, 0.3333, 0.1204], ["N", 0.6667, 0.6667, 0.1204], ["N", 0.8333, 1.0, 0.1204], ["N", 0.6667, 0.1667, 0.1204], ["N", 0.8333, 0.5, 0.1204], ["N", 0.0, 0.8333, 0.1204], ["N", 1.0, 0.3333, 0.1204], ["Ga", 0.1667, 0.6667, 0.1608], ["Ga", 0.3333, 1.0, 0.1608], ["Ga", 0.1667, 0.1667, 0.1608], ["Ga", 0.3333, 0.5, 0.1608], ["Ga", 0.5, 0.8333, 0.1608], ["Ga", 0.5, 0.3333, 0.1608], ["Ga", 0.6667, 0.6667, 0.1608], ["Ga", 0.8333, 1.0, 0.1608], ["Ga", 0.6667, 0.1667, 0.1608], ["Ga", 0.8333, 0.5, 0.1608], ["Ga", 0.0, 0.8333, 0.1608], ["Ga", 1.0, 0.3333, 0.1608], ["N", 0.0, 0.5, 0.1741], ["N", 0.1667, 0.8333, 0.1741], ["N", 0.0, 0.0, 0.1741], ["N", 0.1667, 0.3333, 0.1741], ["N", 0.3333, 0.6667, 0.1741], ["N", 0.3333, 0.1667, 0.1741], ["N", 0.5, 0.5, 0.1741], ["N", 0.6667, 0.8333, 0.1741], ["N", 0.5, 0.0, 0.1741], ["N", 0.6667, 0.3333, 0.1741], ["N", 0.8333, 0.6667, 0.1741], ["N", 0.8333, 0.1667, 0.1741], ["Ga", 0.0, 0.5, 0.2145], ["Ga", 0.1667, 0.8333, 0.2145], ["Ga", 0.0, 0.0, 0.2145], ["Ga", 0.1667, 0.3333, 0.2145], ["Ga", 0.3333, 0.6667, 0.2145], ["Ga", 0.3333, 0.1667, 0.2145], ["Ga", 0.5, 0.5, 0.2145], ["Ga", 0.6667, 0.8333, 0.2145], ["Ga", 0.5, 0.0, 0.2145], ["Ga", 0.6667, 0.3333, 0.2145], ["Ga", 0.8333, 0.6667, 0.2145], ["Ga", 0.8333, 0.1667, 0.2145], ["N", 0.1667, 0.6667, 0.2277], ["N", 0.3333, 1.0, 0.2277], ["N", 0.1667, 0.1667, 0.2277], ["N", 0.3333, 0.5, 0.2277], ["N", 0.5, 0.8333, 0.2277], ["N", 0.5, 0.3333, 0.2277], ["N", 0.6667, 0.6667, 0.2277], ["N", 0.8333, 1.0, 0.2277], ["N", 0.6667, 0.1667, 0.2277], ["N", 0.8333, 0.5, 0.2277], ["N", 0.0, 0.8333, 0.2277], ["N", 1.0, 0.3333, 0.2277], ["H", 0.3333, 1.0, 0.2487], ["H", 0.1667, 0.1667, 0.2487], ["H", 0.3333, 0.5, 0.2487], ["H", 0.5, 0.8333, 0.2487], ["H", 0.6667, 0.6667, 0.2487], ["H", 0.6667, 0.1667, 0.2487], ["H", 0.8333, 0.5, 0.2487], ["H", 0.0, 0.8333, 0.2487], ["H", 1.0, 0.3333, 0.2487], ["Si", 0.0239, 0.5626, 0.7142], ["O", 0.1004, 0.7149, 0.6984], ["Si", 0.3608, 0.2382, 0.8974], ["O", 0.3683, 0.3432, 0.7901], ["O", 0.4059, 0.2414, 0.7074], ["O", 0.4787, 0.9627, 0.8151], ["Si", 0.4321, 0.1219, 0.6942], ["Si", 0.8888, 0.5969, 0.853], ["O", 0.9822, 0.235, 0.7231], ["O", 0.6472, 0.8638, 0.96], ["O", 0.9756, 0.952, 0.9633], ["O", 0.1137, 0.1505, 0.6535], ["O", 0.7115, 0.0623, 0.9231], ["O", 0.3483, 0.182, 0.9662], ["O", 0.5912, 0.1735, 0.8495], ["Si", 0.5612, 0.739, 0.8769], ["O", 0.5215, 0.2357, 0.7728], ["O", 0.5275, 0.8415, 0.8587], ["Si", 0.6889, 0.5879, 0.6374], ["O", 0.0487, 0.9832, 0.8063], ["O", 0.4085, 0.6185, 0.8896], ["Si", 0.1813, 0.834, 0.6757], ["O", 0.0895, 0.6586, 0.7968], ["O", 0.4712, 0.9655, 0.6187], ["O", 0.4427, 0.8162, 0.9246], ["O", 0.9605, 0.302, 0.9263], ["O", 0.2236, 0.3249, 0.703], ["Si", 0.9615, 0.0689, 0.64], ["Sr", 0.7545, 0.1933, 0.7021], ["Si", 0.6593, 0.4941, 0.9529], ["O", 0.3735, 0.1468, 0.8192], ["Si", 0.7551, 0.2784, 0.8521], ["O", 0.2436, 0.0825, 0.7698], ["O", 0.7017, 0.4688, 0.6541], ["Sr", 0.416, 0.4197, 0.8359], ["Si", 0.954, 0.9987, 0.829], ["O", 0.997, 0.9695, 0.8595], ["O", 0.2196, 0.3547, 0.6179], ["Si", 0.0053, 0.8234, 0.6287], ["O", 0.3704, 0.5749, 0.9442], ["O", 0.0404, 0.5071, 0.9627], ["O", 0.3131, 0.1748, 0.6191], ["O", 0.9869, 0.042, 0.7573], ["Si", 0.9717, 0.279, 0.8116], ["Si", 0.3446, 0.6491, 0.9175], ["O", 0.0188, 0.3217, 0.6701], ["O", 0.2931, 0.6866, 0.8318], ["O", 0.2052, 0.1853, 0.8841], ["O", 0.9238, 0.1795, 0.6228], ["O", 0.5417, 0.8445, 0.6579], ["O", 0.0456, 0.8359, 0.6604], ["O", 0.6959, 0.8629, 0.6148], ["O", 0.7906, 0.8794, 0.8248], ["O", 0.3612, 0.6876, 0.6182], ["Si", 0.6793, 0.8426, 0.6474], ["O", 0.6253, 0.6675, 0.8573], ["O", 0.0386, 0.6074, 0.8482], ["O", 0.9372, 0.0973, 0.8976], ["O", 0.8713, 0.4422, 0.7068], ["Si", 0.0772, 0.9834, 0.7731], ["O", 0.6669, 0.3599, 0.9633], ["O", 0.8398, 0.6707, 0.8308], ["Si", 0.8627, 0.6098, 0.9125], ["O", 0.1356, 0.5051, 0.7103], ["Si", 0.4111, 0.8249, 0.6372], ["Si", 0.9195, 0.1431, 0.7521], ["O", 0.3662, 0.1124, 0.9165], ["O", 0.7766, 0.4325, 0.8566], ["O", 0.6853, 0.7041, 0.6571], ["Si", 0.7152, 0.7088, 0.8268], ["O", 0.9076, 0.4932, 0.9156], ["O", 0.176, 0.5762, 0.9158], ["O", 0.278, 0.991, 0.687], ["O", 0.9594, 0.7284, 0.935], ["O", 0.2836, 0.8268, 0.7621], ["O", 0.0281, 0.6034, 0.7466], ["O", 0.4641, 0.0216, 0.9613], ["O", 0.3765, 0.3554, 0.6613], ["O", 0.7557, 0.0703, 0.7482], ["O", 0.6058, 0.6111, 0.8047], ["O", 0.8321, 0.2733, 0.8242], ["O", 0.4694, 0.3113, 0.874], ["Si", 0.4072, 0.844, 0.8399], ["O", 0.369, 0.3527, 0.9203], ["Si", 0.8522, 0.1744, 0.9059], ["O", 0.1002, 0.436, 0.8197], ["O", 0.7616, 0.6333, 0.9693], ["Si", 0.35, 0.4189, 0.9473], ["Si", 0.2637, 0.264, 0.6376], ["O", 0.5018, 0.4699, 0.9647], ["Si", 0.377, 0.2043, 0.7862], ["O", 0.0695, 0.9679, 0.9125], ["Si", 0.0416, 0.892, 0.9415], ["Si", 0.024, 0.4694, 0.9302], ["Si", 0.9439, 0.3243, 0.6411], ["Si", 0.3552, 0.0638, 0.9482], ["O", 0.6964, 0.5336, 0.9209], ["O", 0.9686, 0.2496, 0.7793], ["O", 0.1257, 0.8165, 0.6128], ["O", 0.5162, 0.0784, 0.7145], ["Si", 0.0957, 0.3505, 0.7013], ["O", 0.2832, 0.8004, 0.6573], ["O", 0.6577, 0.8186, 0.9039], ["O", 0.4924, 0.5026, 0.7122], ["O", 0.1923, 0.9151, 0.9571], ["O", 0.9844, 0.1595, 0.8294], ["O", 0.5388, 0.196, 0.6675], ["Sr", 0.5704, 0.4767, 0.7562], ["Si", 0.6164, 0.894, 0.9287], ["Si", 0.1216, 0.7369, 0.766], ["O", 0.7876, 0.2804, 0.6519], ["O", 0.57, 0.5257, 0.6148], ["Si", 0.0502, 0.0553, 0.8877], ["O", 0.6155, 0.2784, 0.6148], ["O", 0.9987, 0.4523, 0.6201], ["Si", 0.3847, 0.369, 0.6956], ["O", 0.8485, 0.6856, 0.6195], ["O", 0.8915, 0.6725, 0.8822], ["O", 0.828, 0.9771, 0.6599], ["O", 0.3498, 0.9398, 0.8553], ["O", 0.9819, 0.9595, 0.6179], ["Si", 0.4473, 0.0726, 0.8343], ["Sr", 0.5134, 0.0118, 0.7608], ["Si", 0.128, 0.5962, 0.8224], ["O", 0.0364, 0.826, 0.7653], ["O", 0.812, 0.2341, 0.8793], ["O", 0.2101, 0.331, 0.9647], ["Si", 0.654, 0.3059, 0.6464]]}, "structure_after_r2scan": {"lattice_angstrom": [[9.567, 5.524, 0.0], [-9.567, 5.524, 0.0], [0.0, 0.0, 48.44]], "sites_fractional": [["Ga", 0.0023, 0.4943, 0.5823], ["Ga", 0.168, 0.8311, 0.5766], ["Ga", 0.001, 0.9961, 0.5764], ["Ga", 0.1757, 0.3348, 0.5805], ["Ga", 0.3373, 0.6669, 0.5808], ["Ga", 0.334, 0.1659, 0.5816], ["Ga", 0.505, 0.5003, 0.5789], ["Ga", 0.665, 0.8319, 0.5779], ["Ga", 0.4977, 0.9945, 0.5818], ["Ga", 0.6612, 0.3264, 0.5794], ["Ga", 0.8318, 0.6639, 0.5774], ["Ga", 0.841, 0.1654, 0.5786], ["N", 0.1655, 0.6601, 0.5668], ["N", 0.3354, 0.0015, 0.5665], ["N", 0.1664, 0.164, 0.5661], ["N", 0.3388, 0.5021, 0.5663], ["N", 0.5003, 0.8329, 0.5654], ["N", 0.4978, 0.3303, 0.5656], ["N", 0.67, 0.6685, 0.5648], ["N", 0.836, 0.9998, 0.5657], ["N", 0.6702, 0.1608, 0.5674], ["N", 0.8341, 0.4956, 0.5679], ["N", 0.997, 0.8296, 0.5642], ["N", 0.0057, 0.332, 0.5668], ["Ga", 0.1666, 0.6646, 0.5263], ["Ga", 0.3348, 0.0017, 0.5263], ["Ga", 0.1678, 0.1673, 0.526], ["Ga", 0.3344, 0.5009, 0.5263], ["Ga", 0.4992, 0.8334, 0.5259], ["Ga", 0.4989, 0.3326, 0.5259], ["Ga", 0.6667, 0.6669, 0.5252], ["Ga", 0.8334, 0.0001, 0.5253], ["Ga", 0.6664, 0.1647, 0.5265], ["Ga", 0.8338, 0.4989, 0.5265], ["Ga", 0.9994, 0.8328, 0.5246], ["Ga", 0.0015, 0.3337, 0.5262], ["N", 0.0, 0.5, 0.5124], ["N", 0.1667, 0.8333, 0.5124], ["N", 0.0, 0.0, 0.5124], ["N", 0.1667, 0.3333, 0.5124], ["N", 0.3333, 0.6667, 0.5124], ["N", 0.3333, 0.1667, 0.5124], ["N", 0.5, 0.5, 0.5124], ["N", 0.6667, 0.8333, 0.5124], ["N", 0.5, 0.0, 0.5124], ["N", 0.6667, 0.3333, 0.5124], ["N", 0.8333, 0.6667, 0.5124], ["N", 0.8333, 0.1667, 0.5124], ["Ga", 0.0, 0.5, 0.472], ["Ga", 0.1667, 0.8333, 0.472], ["Ga", 0.0, 0.0, 0.472], ["Ga", 0.1667, 0.3333, 0.472], ["Ga", 0.3333, 0.6667, 0.472], ["Ga", 0.3333, 0.1667, 0.472], ["Ga", 0.5, 0.5, 0.472], ["Ga", 0.6667, 0.8333, 0.472], ["Ga", 0.5, 0.0, 0.472], ["Ga", 0.6667, 0.3333, 0.472], ["Ga", 0.8333, 0.6667, 0.472], ["Ga", 0.8333, 0.1667, 0.472], ["N", 0.1667, 0.6667, 0.4588], ["N", 0.3333, 1.0, 0.4588], ["N", 0.1667, 0.1667, 0.4588], ["N", 0.3333, 0.5, 0.4588], ["N", 0.5, 0.8333, 0.4588], ["N", 0.5, 0.3333, 0.4588], ["N", 0.6667, 0.6667, 0.4588], ["N", 0.8333, 1.0, 0.4588], ["N", 0.6667, 0.1667, 0.4588], ["N", 0.8333, 0.5, 0.4588], ["N", 0.0, 0.8333, 0.4588], ["N", 1.0, 0.3333, 0.4588], ["Ga", 0.1667, 0.6667, 0.4184], ["Ga", 0.3333, 1.0, 0.4184], ["Ga", 0.1667, 0.1667, 0.4184], ["Ga", 0.3333, 0.5, 0.4184], ["Ga", 0.5, 0.8333, 0.4184], ["Ga", 0.5, 0.3333, 0.4184], ["Ga", 0.6667, 0.6667, 0.4184], ["Ga", 0.8333, 1.0, 0.4184], ["Ga", 0.6667, 0.1667, 0.4184], ["Ga", 0.8333, 0.5, 0.4184], ["Ga", 0.0, 0.8333, 0.4184], ["Ga", 1.0, 0.3333, 0.4184], ["N", 0.0, 0.5, 0.4052], ["N", 0.1667, 0.8333, 0.4052], ["N", 0.0, 0.0, 0.4052], ["N", 0.1667, 0.3333, 0.4052], ["N", 0.3333, 0.6667, 0.4052], ["N", 0.3333, 0.1667, 0.4052], ["N", 0.5, 0.5, 0.4052], ["N", 0.6667, 0.8333, 0.4052], ["N", 0.5, 0.0, 0.4052], ["N", 0.6667, 0.3333, 0.4052], ["N", 0.8333, 0.6667, 0.4052], ["N", 0.8333, 0.1667, 0.4052], ["Ga", 0.0, 0.5, 0.3648], ["Ga", 0.1667, 0.8333, 0.3648], ["Ga", 0.0, 0.0, 0.3648], ["Ga", 0.1667, 0.3333, 0.3648], ["Ga", 0.3333, 0.6667, 0.3648], ["Ga", 0.3333, 0.1667, 0.3648], ["Ga", 0.5, 0.5, 0.3648], ["Ga", 0.6667, 0.8333, 0.3648], ["Ga", 0.5, 0.0, 0.3648], ["Ga", 0.6667, 0.3333, 0.3648], ["Ga", 0.8333, 0.6667, 0.3648], ["Ga", 0.8333, 0.1667, 0.3648], ["N", 0.1667, 0.6667, 0.3515], ["N", 0.3333, 1.0, 0.3515], ["N", 0.1667, 0.1667, 0.3515], ["N", 0.3333, 0.5, 0.3515], ["N", 0.5, 0.8333, 0.3515], ["N", 0.5, 0.3333, 0.3515], ["N", 0.6667, 0.6667, 0.3515], ["N", 0.8333, 1.0, 0.3515], ["N", 0.6667, 0.1667, 0.3515], ["N", 0.8333, 0.5, 0.3515], ["N", 0.0, 0.8333, 0.3515], ["N", 1.0, 0.3333, 0.3515], ["H", 0.3333, 1.0, 0.3305], ["H", 0.1667, 0.1667, 0.3305], ["H", 0.3333, 0.5, 0.3305], ["H", 0.5, 0.8333, 0.3305], ["H", 0.6667, 0.6667, 0.3305], ["H", 0.6667, 0.1667, 0.3305], ["H", 0.8333, 0.5, 0.3305], ["H", 0.0, 0.8333, 0.3305], ["H", 1.0, 0.3333, 0.3305], ["Ga", 0.0009, 0.5009, 0.9979], ["Ga", 0.1707, 0.8454, 0.9983], ["Ga", 0.0001, 0.9975, 0.9986], ["Ga", 0.1697, 0.3318, 0.9989], ["Ga", 0.3344, 0.6691, 0.0035], ["Ga", 0.3354, 0.1732, 0.0024], ["Ga", 0.506, 0.5048, 0.0032], ["Ga", 0.6647, 0.8362, 0.9954], ["Ga", 0.4952, 0.004, 0.9971], ["Ga", 0.6671, 0.3373, 0.9998], ["Ga", 0.83, 0.6666, 0.0027], ["Ga", 0.8343, 0.1678, 0.0047], ["N", 0.1679, 0.6735, 0.011], ["N", 0.3332, 0.0024, 0.014], ["N", 0.1625, 0.1643, 0.0136], ["N", 0.3341, 0.5026, 0.0132], ["N", 0.5, 0.8391, 0.0114], ["N", 0.5036, 0.3379, 0.0154], ["N", 0.6641, 0.6772, 0.0146], ["N", 0.8322, 0.9989, 0.0117], ["N", 0.6657, 0.1673, 0.0118], ["N", 0.8381, 0.5001, 0.0136], ["N", 0.0018, 0.8323, 0.0131], ["N", 0.0036, 0.3346, 0.0124], ["Ga", 0.1657, 0.6682, 0.0531], ["Ga", 0.3331, 0.9996, 0.0536], ["Ga", 0.1656, 0.1658, 0.0535], ["Ga", 0.3333, 0.4996, 0.0541], ["Ga", 0.5019, 0.8355, 0.0528], ["Ga", 0.5007, 0.3335, 0.0546], ["Ga", 0.6662, 0.6689, 0.0541], ["Ga", 0.833, 0.9978, 0.0532], ["Ga", 0.6648, 0.1666, 0.0534], ["Ga", 0.834, 0.4996, 0.0535], ["Ga", 0.0011, 0.8335, 0.0534], ["Ga", 0.0018, 0.3347, 0.0536], ["N", 0.0, 0.5, 0.0668], ["N", 0.1667, 0.8333, 0.0668], ["N", 0.0, 0.0, 0.0668], ["N", 0.1667, 0.3333, 0.0668], ["N", 0.3333, 0.6667, 0.0668], ["N", 0.3333, 0.1667, 0.0668], ["N", 0.5, 0.5, 0.0668], ["N", 0.6667, 0.8333, 0.0668], ["N", 0.5, 0.0, 0.0668], ["N", 0.6667, 0.3333, 0.0668], ["N", 0.8333, 0.6667, 0.0668], ["N", 0.8333, 0.1667, 0.0668], ["Ga", 0.0, 0.5, 0.1072], ["Ga", 0.1667, 0.8333, 0.1072], ["Ga", 0.0, 0.0, 0.1072], ["Ga", 0.1667, 0.3333, 0.1072], ["Ga", 0.3333, 0.6667, 0.1072], ["Ga", 0.3333, 0.1667, 0.1072], ["Ga", 0.5, 0.5, 0.1072], ["Ga", 0.6667, 0.8333, 0.1072], ["Ga", 0.5, 0.0, 0.1072], ["Ga", 0.6667, 0.3333, 0.1072], ["Ga", 0.8333, 0.6667, 0.1072], ["Ga", 0.8333, 0.1667, 0.1072], ["N", 0.1667, 0.6667, 0.1204], ["N", 0.3333, 1.0, 0.1204], ["N", 0.1667, 0.1667, 0.1204], ["N", 0.3333, 0.5, 0.1204], ["N", 0.5, 0.8333, 0.1204], ["N", 0.5, 0.3333, 0.1204], ["N", 0.6667, 0.6667, 0.1204], ["N", 0.8333, 1.0, 0.1204], ["N", 0.6667, 0.1667, 0.1204], ["N", 0.8333, 0.5, 0.1204], ["N", 0.0, 0.8333, 0.1204], ["N", 1.0, 0.3333, 0.1204], ["Ga", 0.1667, 0.6667, 0.1608], ["Ga", 0.3333, 1.0, 0.1608], ["Ga", 0.1667, 0.1667, 0.1608], ["Ga", 0.3333, 0.5, 0.1608], ["Ga", 0.5, 0.8333, 0.1608], ["Ga", 0.5, 0.3333, 0.1608], ["Ga", 0.6667, 0.6667, 0.1608], ["Ga", 0.8333, 1.0, 0.1608], ["Ga", 0.6667, 0.1667, 0.1608], ["Ga", 0.8333, 0.5, 0.1608], ["Ga", 0.0, 0.8333, 0.1608], ["Ga", 1.0, 0.3333, 0.1608], ["N", 0.0, 0.5, 0.1741], ["N", 0.1667, 0.8333, 0.1741], ["N", 0.0, 0.0, 0.1741], ["N", 0.1667, 0.3333, 0.1741], ["N", 0.3333, 0.6667, 0.1741], ["N", 0.3333, 0.1667, 0.1741], ["N", 0.5, 0.5, 0.1741], ["N", 0.6667, 0.8333, 0.1741], ["N", 0.5, 0.0, 0.1741], ["N", 0.6667, 0.3333, 0.1741], ["N", 0.8333, 0.6667, 0.1741], ["N", 0.8333, 0.1667, 0.1741], ["Ga", 0.0, 0.5, 0.2145], ["Ga", 0.1667, 0.8333, 0.2145], ["Ga", 0.0, 0.0, 0.2145], ["Ga", 0.1667, 0.3333, 0.2145], ["Ga", 0.3333, 0.6667, 0.2145], ["Ga", 0.3333, 0.1667, 0.2145], ["Ga", 0.5, 0.5, 0.2145], ["Ga", 0.6667, 0.8333, 0.2145], ["Ga", 0.5, 0.0, 0.2145], ["Ga", 0.6667, 0.3333, 0.2145], ["Ga", 0.8333, 0.6667, 0.2145], ["Ga", 0.8333, 0.1667, 0.2145], ["N", 0.1667, 0.6667, 0.2277], ["N", 0.3333, 1.0, 0.2277], ["N", 0.1667, 0.1667, 0.2277], ["N", 0.3333, 0.5, 0.2277], ["N", 0.5, 0.8333, 0.2277], ["N", 0.5, 0.3333, 0.2277], ["N", 0.6667, 0.6667, 0.2277], ["N", 0.8333, 1.0, 0.2277], ["N", 0.6667, 0.1667, 0.2277], ["N", 0.8333, 0.5, 0.2277], ["N", 0.0, 0.8333, 0.2277], ["N", 1.0, 0.3333, 0.2277], ["H", 0.3333, 1.0, 0.2487], ["H", 0.1667, 0.1667, 0.2487], ["H", 0.3333, 0.5, 0.2487], ["H", 0.5, 0.8333, 0.2487], ["H", 0.6667, 0.6667, 0.2487], ["H", 0.6667, 0.1667, 0.2487], ["H", 0.8333, 0.5, 0.2487], ["H", 0.0, 0.8333, 0.2487], ["H", 1.0, 0.3333, 0.2487], ["Si", 0.0172, 0.5649, 0.7141], ["O", 0.0956, 0.718, 0.6989], ["Si", 0.3545, 0.2332, 0.8973], ["O", 0.3805, 0.3456, 0.7859], ["O", 0.3927, 0.2358, 0.7067], ["O", 0.481, 0.9616, 0.813], ["Si", 0.4208, 0.1178, 0.6936], ["Si", 0.893, 0.596, 0.8534], ["O", 0.9786, 0.2359, 0.7223], ["O", 0.643, 0.8605, 0.9591], ["O", 0.9754, 0.9498, 0.9625], ["O", 0.1054, 0.1465, 0.653], ["O", 0.7027, 0.0588, 0.922], ["O", 0.352, 0.182, 0.9657], ["O", 0.593, 0.1757, 0.8467], ["Si", 0.5582, 0.7374, 0.8756], ["O", 0.5242, 0.2292, 0.768], ["O", 0.5271, 0.8407, 0.8571], ["Si", 0.6814, 0.5838, 0.6371], ["O", 0.0575, 0.9939, 0.8048], ["O", 0.4041, 0.6173, 0.8878], ["Si", 0.172, 0.8318, 0.6754], ["O", 0.0819, 0.6578, 0.7968], ["O", 0.4591, 0.958, 0.6181], ["O", 0.4365, 0.8123, 0.9235], ["O", 0.9592, 0.2938, 0.9245], ["O", 0.2223, 0.3341, 0.7014], ["Si", 0.9532, 0.0646, 0.6397], ["Sr", 0.7463, 0.1996, 0.7036], ["Si", 0.6607, 0.4958, 0.9524], ["O", 0.3787, 0.146, 0.815], ["Si", 0.7555, 0.2787, 0.8511], ["O", 0.244, 0.0844, 0.7662], ["O", 0.6959, 0.4645, 0.6531], ["Sr", 0.4273, 0.4151, 0.8321], ["Si", 0.9625, 0.0046, 0.8282], ["O", 0.0153, 0.9825, 0.8582], ["O", 0.2139, 0.349, 0.617], ["Si", 0.9968, 0.8192, 0.6284], ["O", 0.3708, 0.5717, 0.9424], ["O", 0.0404, 0.4958, 0.9622], ["O", 0.302, 0.1661, 0.6183], ["O", 0.9857, 0.0422, 0.7556], ["Si", 0.9723, 0.2809, 0.8104], ["Si", 0.3411, 0.6451, 0.916], ["O", 0.0131, 0.3218, 0.6695], ["O", 0.2941, 0.6882, 0.8296], ["O", 0.1932, 0.192, 0.8901], ["O", 0.9158, 0.1754, 0.6224], ["O", 0.531, 0.8383, 0.6573], ["O", 0.0338, 0.8285, 0.66], ["O", 0.6869, 0.8589, 0.6145], ["O", 0.7998, 0.8819, 0.8244], ["O", 0.3495, 0.682, 0.6177], ["Si", 0.6698, 0.8382, 0.6472], ["O", 0.6267, 0.6685, 0.8564], ["O", 0.0405, 0.603, 0.848], ["O", 0.9191, 0.0789, 0.8963], ["O", 0.8661, 0.4483, 0.7047], ["Si", 0.0789, 0.9873, 0.7717], ["O", 0.6677, 0.361, 0.9628], ["O", 0.8465, 0.6729, 0.8314], ["Si", 0.8663, 0.6063, 0.9128], ["O", 0.1282, 0.5074, 0.7096], ["Si", 0.3997, 0.8186, 0.6371], ["Si", 0.9165, 0.1421, 0.7512], ["O", 0.3594, 0.1058, 0.9161], ["O", 0.7764, 0.4324, 0.8564], ["O", 0.6768, 0.6998, 0.6565], ["Si", 0.7225, 0.711, 0.8266], ["O", 0.904, 0.4845, 0.9157], ["O", 0.1721, 0.5691, 0.9148], ["O", 0.2676, 0.9918, 0.6845], ["O", 0.9649, 0.7216, 0.9358], ["O", 0.2734, 0.8172, 0.7605], ["O", 0.0159, 0.5996, 0.7465], ["O", 0.4628, 0.0178, 0.9606], ["O", 0.3709, 0.3497, 0.6601], ["O", 0.7528, 0.0679, 0.7468], ["O", 0.6173, 0.6148, 0.8037], ["O", 0.8353, 0.2794, 0.8231], ["O", 0.4458, 0.2866, 0.871], ["Si", 0.4081, 0.8448, 0.8381], ["O", 0.3919, 0.3595, 0.9199], ["Si", 0.845, 0.1669, 0.9047], ["O", 0.1027, 0.4379, 0.8173], ["O", 0.7638, 0.6356, 0.9686], ["Si", 0.355, 0.4184, 0.9462], ["Si", 0.2558, 0.2576, 0.637], ["O", 0.5046, 0.4736, 0.9645], ["Si", 0.3831, 0.2031, 0.782], ["O", 0.0572, 0.9522, 0.9112], ["Si", 0.04, 0.8868, 0.9409], ["Si", 0.0219, 0.4604, 0.9296], ["Si", 0.9339, 0.3199, 0.6411], ["Si", 0.3544, 0.0613, 0.9478], ["O", 0.6994, 0.5346, 0.9205], ["O", 0.9658, 0.2493, 0.7781], ["O", 0.1157, 0.8118, 0.6121], ["O", 0.5034, 0.0688, 0.7129], ["Si", 0.0906, 0.3534, 0.7008], ["O", 0.2704, 0.7942, 0.6567], ["O", 0.6516, 0.8149, 0.9031], ["O", 0.4975, 0.5018, 0.709], ["O", 0.1923, 0.9149, 0.9567], ["O", 0.986, 0.1624, 0.8281], ["O", 0.5269, 0.1937, 0.6668], ["Sr", 0.5771, 0.4828, 0.7539], ["Si", 0.6102, 0.8903, 0.9278], ["Si", 0.1122, 0.7332, 0.766], ["O", 0.7766, 0.272, 0.6517], ["O", 0.5636, 0.5222, 0.6143], ["Si", 0.0447, 0.0521, 0.8882], ["O", 0.608, 0.2721, 0.6142], ["O", 0.9845, 0.4445, 0.6193], ["Si", 0.3798, 0.3668, 0.6944], ["O", 0.8403, 0.6822, 0.6189], ["O", 0.8993, 0.6715, 0.8827], ["O", 0.8193, 0.9723, 0.6593], ["O", 0.3498, 0.9411, 0.8529], ["O", 0.974, 0.9556, 0.6174], ["Si", 0.4488, 0.0729, 0.8318], ["Sr", 0.5064, 0.9968, 0.7589], ["Si", 0.1277, 0.596, 0.8215], ["O", 0.0332, 0.8274, 0.7647], ["O", 0.8088, 0.2287, 0.8779], ["O", 0.2137, 0.3287, 0.9632], ["Si", 0.6449, 0.3004, 0.6461]]}, "definitions": "The barrier for holes is the channel's valence edge less the insulator's, and that for electrons is the insulator's conduction edge less the channel's. By our own rule, the glass's valence edge passes over one filled level for every 20 anions, which in oxides usually puts it 0.2 to 0.7 eV under the highest, and with nitrogen can put it further. Its conduction edge passes over up to as many empty levels that are spread over fewer than ten atoms.", "run_times": ["r²SCAN and HSE06 on the channel's crystal (4 atoms): 11 s on 16 vCPUs (Intel Xeon).", "melt, quench and vibrations of the glass with PET-MAD, 6 runs (116 atoms): 1,965 to 3,151 s each on 4 vCPUs (AMD EPYC).", "r²SCAN relaxation of the glass in the DFT code, 6 runs (116 atoms): 172 to 852 s each on 16 vCPUs (AMD EPYC, Intel Xeon).", "levels of the glass in the DFT code, once with HSE06 and twice with dielectric-dependent PBE0, 6 runs (116 atoms): 213 to 547 s each on 16 vCPUs (AMD EPYC, Intel Xeon).", "melt and quench of the insulator on the channel with PET-MAD, 10 runs (296 atoms): 1,206 to 2,821 s each on 16 vCPUs (AMD EPYC).", "r²SCAN relaxation of the stack in the DFT code, 10 runs (386 atoms): 437 to 824 s each on 16 vCPUs (AMD EPYC, Intel Xeon)."]}